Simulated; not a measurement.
{"formula": "MgB2C2", "space_group": "Cmce", "property": "large polarons", "method": {"name": "r²SCAN, by Fröhlich's model and Feynman's solution of it, from the band masses, the Born charges and the vibrations at Γ", "program": "dft", "known_error": "In our tests on six simple semiconductors and halides, the electrons' coupling lay within 20% of the value that follows from measurements in five (listed by Devreese, arXiv:cond-mat/0004497) and was half of it in CuCl (whose measured phonon we took from memory), and holes, edges of d or f bands and compounds of Pb, Bi or Po weren't tested."}, "notes": ["Masses are in electron masses, at the polar phonons' energy from each band edge, and α is the Fröhlich coupling. The model leaves out short-range forces, which can trap a carrier whatever its α.", "Here k is in the reciprocal vectors of the cell that is given.", "The remaining notes are on the crystal's structure and ground state.", "The gap in r²SCAN is typically 20 to 30% too narrow, by our tests."], "caution": "Some of these results are doubtful; see the notes after them.", "values": {"electron_frohlich_coupling": 0.557, "electron_polaron_binding_meV": 39, "electron_polaron_mass_m_e": 0.63, "hole_frohlich_coupling": 0.635, "hole_polaron_binding_meV": 43, "hole_polaron_mass_m_e": 0.75, "mean_longitudinal_polar_phonon_meV": 69}, "structure": {"cell": {"a": 10.881, "b": 9.429, "c": 7.413}, "sites": [["Mg", "8d", 0.1523, 0, 0], ["Mg", "8f", 0, 0.221, 0.4893], ["B", "8e", 0.25, 0.0941, 0.25], ["B", "8f", 0, 0.0883, 0.2242], ["B", "16g", 0.1278, 0.1592, 0.7448], ["C", "8e", 0.25, 0.4267, 0.25], ["C", "8f", 0, 0.0795, 0.7696], ["C", "16g", 0.1245, 0.1746, 0.2238]], "relaxed_in": "r²SCAN", "starting_structure": "a calculated one from the Materials Project"}, "ground_state": {"method": "r²SCAN", "program": "dft", "energy_above_hull_meV_per_atom": 0, "magnetic_order": "none"}, "notes_on_the_results": {"notes": ["ε∞ is 8.38 and ε₀ is 12.8, and 1/ε∞ − 1/ε₀, as a mean over directions, is 0.0426. The longitudinal polar modes that screen most lie between 30 and 160 meV. One mean stands for them only roughly.", "Electrons, at the zone-boundary point k = (1, 0, 0): the conductivity mass is 0.56, and α uses ⟨√m⟩² = 0.75, over 2 bands. Summed over the polar modes, α is 0.56, and with a mean phonon of 69 meV the length √(ħ/2mω) is 8.6 Å. The polaron is bound by 38.6 meV, and its mass is 0.63. With the band's anisotropy, the coupling adds to the polaron's mass, to first order, as α = 0.66 would in a round band. By direction and band, the masses run from about 0.20 to 2.8 or more, so one mass stands for them only roughly.", "Holes, at Γ: the conductivity mass is 0.65, and α uses ⟨√m⟩² = 0.85, over 2 bands. Summed over the polar modes, α is 0.64, and with a mean phonon of 68 meV the length √(ħ/2mω) is 8.1 Å. The polaron is bound by 43.5 meV, and its mass is 0.75. With the band's anisotropy, the coupling adds to the polaron's mass, to first order, as α = 0.81 would in a round band. By direction and band, the masses run from about 0.28 to 14 or more, so one mass stands for them only roughly.", "Each band within 0.12 eV of an edge is calculated out to 0.4 Å⁻¹ from it, and interpolated smoothly between the calculated directions. The conductivity mass is from the carriers' mean squared speed in those bands, by Boltzmann's weights. Their kT is set to two fifths of the phonons' energy, so that a parabolic band's current would be carried at that energy.", "For the coupling and the range of masses, a band is taken as a parabola in each direction, which understates α and the polaron's mass where it flattens further out. Where it doesn't reach the phonons' energy, the parabola is fitted where it comes nearest to that, and is rough. In the coupling, a split-off band counts by its Boltzmann factor at 300 K, or is left out if it's over 0.04 eV away and flat in some direction. A polaron's mass is the conductivity mass times the factor that Feynman's whole solution gives for the ellipsoid that best fits its band.", "With so narrow a calculated gap, ε∞ and a light band's mass can be far off, and the polarons' values with them."]}, "run_times": {"this_property": ["r²SCAN DFPT Γ-point phonons, permittivity and Born charges with their ground state (40 atoms, 72 k-points, further k-points of its own for the field's response): 3.1 min on 16 vCPUs (AMD EPYC).", "r²SCAN single point with band energies, 4 runs (40 atoms, 32 k-points): from 7 s (bands at 7 k-points) to 14 s (bands at 56 k-points) on 16 vCPUs (AMD EPYC), summing to 41 s.", "r²SCAN single point with band energies (40 atoms, 32 k-points, bands at 338 k-points): 36 s on 16 vCPUs (Intel Xeon).", "Together these used 71 vCPU-minutes."]}}